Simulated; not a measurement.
{"formula": "La2NiSb4", "space_group": "P-4m2", "property": "relaxed structure and formation energy", "method": {"name": "r²SCAN+rVV10", "program": "dft"}, "notes": ["A learned potential took the relaxation's first steps, and DFT finished it. No distortion of lower symmetry was looked for, except any that an order of spins or orbitals brings, so the crystal may be unstable against one.", "The values with spin–orbit coupling rest on a further run, with no atom moved. All the others leave it out.", "The hull is built from a list of measured and predicted phases of these elements, in the same method. Most of those were relaxed by a learned potential and then loosely by DFT, which in a few left the potential's cell as it was.", "In our tests the cohesive energies of 22 transition metals missed by 0.4 eV per atom on average, and a compound carries its elements' errors in proportion.", "The states at the Fermi level are averaged over about 0.1 eV.", "A label such as Sb1 counts that element's sites, in the structure's order.", "The formation energy is relative to double hcp La, ferromagnetic fcc Ni and rhombohedral Sb.", "Our list of phases has no other structure of this formula, so none was compared."], "values": {"formation_energy_eV_per_atom": -0.949, "energy_above_hull_meV_per_atom": 11, "cohesive_energy_eV_per_atom": 4.46, "band_gap_eV": 0.0, "states_at_fermi_level_per_eV_per_atom": 0.5, "unenhanced_sommerfeld_coefficient_mJ_per_K2_per_mol_of_atoms": 1.17, "density_g_per_cm3": 7.15, "volume_Å3_per_atom": 27.31, "magnetic_order": "none", "formation_energy_with_spin_orbit_eV_per_atom": -0.953, "band_gap_with_spin_orbit_eV": 0.0, "states_at_fermi_level_with_spin_orbit_per_eV_per_atom": 0.5, "dimensions_of_bonding": 3, "is_polar": false, "nearest_neighbours_Å": {"Ni–Sb": 2.49, "Sb–Sb": 3.1, "La–Ni": 3.21}, "neighbours": {"La": "2 Ni at 3.21 Å and 9 Sb (4 at 3.32, 4 at 3.42 and 1 at 3.51 Å)", "Ni": "4 Sb at 2.49 Å and 4 La at 3.21 Å", "Sb1": "4 Sb at 3.10 Å and 4 La at 3.42 Å", "Sb2": "4 Sb at 3.10 Å and 4 La at 3.42 Å", "Sb3": "2 Ni at 2.49 Å (124° apart) and 5 La (4 at 3.32 and 1 at 3.51 Å)"}, "lowest_mixture_of_other_formulas": [{"formula": "LaNiSb3", "space_group": "Pbcm", "share_of_atoms": 0.714, "formation_energy_eV_per_atom": -0.736, "structure_is_from": "the Materials Project"}, {"formula": "LaSb", "space_group": "Fm-3m", "share_of_atoms": 0.286, "formation_energy_eV_per_atom": -1.52, "structure_is_from": "the Materials Project"}], "energy_above_that_mixture_meV_per_atom": 11}, "structure": {"cell": {"a": 4.39, "c": 9.921}, "sites": [["La", "2g", 0, 0.5, 0.2361], ["Ni", "1a", 0, 0, 0], ["Sb", "1c", 0.5, 0.5, 0.5], ["Sb", "1d", 0, 0, 0.5], ["Sb", "2g", 0, 0.5, 0.8824]], "relaxed_in": "r²SCAN+rVV10", "before_relaxation": {"source": "a guess, made by putting other elements into another crystal's structure, and relaxing or resizing it with learned potentials", "space_group": "P-4m2", "cell": {"a": 4.403, "c": 9.905}, "sites": [["La", "2g", 0, 0.5, 0.2371], ["Ni", "1a", 0, 0, 0], ["Sb", "1c", 0.5, 0.5, 0.5], ["Sb", "1d", 0, 0, 0.5], ["Sb", "2g", 0, 0.5, 0.8838]]}}, "notes_on_the_results": {"notes": ["The relaxed crystal is itself among the listed phases, one built by analogy with a form of Tb₂NiSb₄.", "No lower state came from starting with parallel or opposed spins."], "on_the_method": {"known_error": "On compounds with a large volume per atom in our tests, it missed measured formation enthalpies by 0.06 eV per atom and volumes by 1.7% on average. Its competing phases and elements may have used any of our builds. Put on one zero, their energies agreed within 0.13 meV per atom in nine of ten, but about one magnetic run in fifty ended in another state."}}, "run_times": {"relaxation_and_ground_state": ["The learned potential PET-OMat, first guess at the structure, which DFT may not use (7 atoms): 13 s on 4 vCPUs (AMD EPYC).", "r²SCAN+rVV10 single point, 9 runs (7 atoms): from 10 s (192 k-points, light settings) to 20 s (486 k-points) on 4 vCPUs (AMD EPYC), summing to 2.3 min.", "r²SCAN+rVV10 single point, 3 runs (14 atoms, spin-polarised, light settings): from 11 s (98 k-points) to 13 s (128 k-points) on 16 vCPUs (AMD EPYC), summing to 36 s.", "r²SCAN+rVV10 relaxation, 2 runs (7 atoms, 5 steps): 12 s (196 k-points) and 16 s (486 k-points) on 16 vCPUs (AMD EPYC).", "r²SCAN+rVV10 single point with band energies (7 atoms, 256 k-points, bands at 126 k-points): 10 s on 16 vCPUs (AMD EPYC).", "r²SCAN+rVV10 single point with density of states (7 atoms, 147 k-points, 1,176-point k-mesh for the density of states): 10 s on 16 vCPUs (AMD EPYC).", "r²SCAN+rVV10+SOC single point with density of states (7 atoms, 147 k-points, 1,176-point k-mesh for the density of states): 29 s on 16 vCPUs (AMD EPYC).", "Together these used 40 vCPU-minutes."]}}